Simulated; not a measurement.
{"formula": "AuScSnSeS2", "space_group": "Cmcm", "property": "Mössbauer parameters", "of": {"nucleus": "119Sn"}, "method": {"name": "r²SCAN", "program": "dft", "known_error": "In our tests its isomer shifts missed 27 measured ones by 0.12 mm/s on average, and its splittings were typically a quarter off, and too large for tin(II)."}, "notes": ["The parameters are for atoms at rest. Velocities are for the γ ray of 23.87 keV. The splitting has the sign of eQVzz, for the excited level's tabulated quadrupole moment Q of −132 mb (Stone, IAEA, INDC(NDS)-0833, 2021).", "The isomer shift is against CaSnO₃ or SnO₂, from the density at the nucleus by a straight line that is fitted to the measured shifts of 27 sites. How well it ranks similar crystals hasn't been tested.", "Spin–orbit coupling is left out, which can move the gradients at and beside Au and Sn. In our tests it moved some heavy elements' by next to nothing, and Bi's in Bi₂Se₃ by over half."], "caution": "The crystal's structure or ground state is in some doubt; see the notes after the results.", "values": {"sites": {"Sn": {"isomer_shift_mm_per_s": 3.31, "quadrupole_splitting_mm_per_s": -1.49, "Vzz_1e21_V_per_m2": 17.5, "asymmetry": 0.41, "Vzz_axis": "along c"}}}, "structure": {"cell": {"a": 3.881, "b": 14.082, "c": 10.241}, "sites": [["Au", "4c", 0, 0.3474, 0.25], ["Sc", "4a", 0, 0, 0], ["Sn", "4c", 0, 0.6922, 0.25], ["Se", "4c", 0, 0.0521, 0.25], ["S", "8f", 0, 0.3757, 0.0234]], "relaxed_in": "r²SCAN", "starting_structure": "a calculated one from the Open Quantum Materials Database"}, "ground_state": {"method": "r²SCAN", "program": "dft", "energy_above_hull_meV_per_atom": 82, "magnetic_order": "none"}, "notes_on_the_results": {"notes": ["By Löwdin's projections, Sn's valence shell holds 1.82 s and 1.80 p electrons, of which the p orbital along the axis of Vzz holds 0.48 electrons, and the two across it 0.66 each on average. These counts move charge from anions to cations, so they compare only between sites with like neighbours, and to about 0.03 electron. In our tests an imbalance of under 0.2 electron followed the gradient poorly. In a few test crystals an s electron was worth about +3.6 mm/s of shift, and a p electron −0.4.", "The remaining notes are on the crystal's structure and ground state.", "In r²SCAN, a gap as narrow as this crystal's is often half the real one, or less."]}, "run_times": {"this_property": ["r²SCAN single point with electric field gradients (12 atoms, 144 k-points): 20 s on 4 vCPUs (AMD EPYC).", "r²SCAN single point (12 atoms, 144 k-points): 26 s on 4 vCPUs (AMD EPYC).", "Together these used 3.1 vCPU-minutes."]}}